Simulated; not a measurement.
{"formula": "ZrCo6Ge6", "space_group": "P6/mmm", "property": "vacancy", "of": {"defect": "Ge vacancy", "site": ["Ge", "2e", 0, 0, 0.3404], "charge": 0}, "method": {"name": "r²SCAN supercell, relaxed in a fixed cell", "program": "dft", "known_error": "In 25 pure metals the vacancy's energy was 0.3 eV from the measured one on average and up to 1.1 eV off; no alloy or metallic compound was checked, and of magnetic compounds only two oxides, whose O vacancies were 0.3 and 0.9 eV too high."}, "notes": ["It is in a supercell of 104 atoms that repeats every 10.0 Å.", "An element's sites are numbered in the order in which the structure lists them.", "The remaining notes are on the crystal's structure and ground state.", "r²SCAN puts the magnetic metals Cr, Fe and Co too low in energy beside many of their compounds, so one that has been made can seem unstable, most of all where that element is among its competing phases."], "caution": "Some of these results are doubtful; see the notes after them.", "structure": {"cell": {"a": 5.021, "c": 7.684}, "sites": [["Zr", "1a", 0, 0, 0], ["Co", "6i", 0.5, 0, 0.2504], ["Ge", "2c", "1/3", "2/3", 0], ["Ge", "2d", "1/3", "2/3", 0.5], ["Ge", "2e", 0, 0, 0.3404]], "relaxed_in": "r²SCAN", "starting_structure": "a measured one from the Crystallography Open Database"}, "values": {"formation_energy_with_its_atom_put_in_its_element_eV": 1.26, "the_same_with_no_atom_moved_eV": 2.48, "element_as": "Ge (space group Fd-3m)", "change_of_net_moment_muB": 0.3}, "ground_state": {"method": "r²SCAN", "program": "dft", "energy_above_hull_meV_per_atom": 60, "magnetic_order": "none"}, "notes_on_the_results": {"notes": ["Of the sites that DFT relaxed, the cheapest is Ge3.", "Relaxing moves the nearest atoms: 1 Ge by 0.22 Å outwards; 6 Co by 0.06 Å outwards; 1 Zr by 0.85 Å inwards. The distances that shorten by 0.4 Å or more, to under 3.6 Å, are 6 Co–Zr from 3.16 to 2.75 Å.", "Some of its spins oppose each other, with up to 0.3 μB on one atom.", "A learned potential (PET-OMat) finds the crystal itself ready to distort, which may be its own error, so DFT started from the undistorted crystal. Other minima weren't looked for, and one may be lower. Also relaxed: Ge1, 0.78 eV higher (its largest move is Zr's 0.08 Å); Ge2, 0.98 eV higher (its largest move is Ge's 0.11 Å). That comparison is only on the relaxation's coarser k-points.", "The crystal lies above a mixture that has elemental Ge, so Ge's chemical potential in it may be above the element's, which would raise the energy by as much."]}, "run_times": {"this_property": ["The learned potential PET-OMat, relaxations of a supercell with a vacancy (103 atoms, 3 defect positions): 59 s on 16 vCPUs (AMD EPYC).", "r²SCAN relaxation in a fixed cell, 7 runs (18 k-points): from 87 s (103 atoms, 5 steps) to 6.3 min (103 atoms, spin-polarised, 5 steps) on 16 vCPUs (AMD EPYC), summing to 24 min.", "r²SCAN single point, 10 runs: from 14 s (13 atoms, 1,152 k-points) to 17 min (103 atoms, 144 k-points, spin-polarised) on 16 vCPUs (AMD EPYC), summing to 52 min.", "r²SCAN single point (13 atoms, 144 k-points): 12 s on 4 vCPUs (AMD EPYC).", "Together these used 20 vCPU-hours.", "Its runs, timed or not, include those on the perfect crystal, but not any shared ones behind its element's energy."]}}